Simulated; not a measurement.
{"formula": "La6InSn", "space_group": "P4/mmm", "property": "orbital make-up of the electronic states", "method": {"name": "r²SCAN, with Löwdin's projections of the states", "program": "our DFT code", "known_error": "In our tests on 61 crystals, our DFT code and VASP agreed within 0.05 eV on a centre and 1 point on a share nine times in ten, but another choice of orbitals often changes a share by 10 to 60% of itself, and typically moves a centre by 0.1 eV, or by 0.3 for an early metal's d and 0.7 for a metal's p."}, "notes": ["Our DFT code projects the states on free atoms' orbitals, made orthogonal by Löwdin's method, and our own script averages over energy, so counts and shares are approximate.", "A shell's centre is the mean energy of the middle 80% of its filled states, over all its element's atoms, and its marks are the means around their 10% and 90% points. Its count includes its share of the bonds, so a formally empty shell has one too.", "Energies are from the Fermi level, and states are counted down to −12 eV, or −17 for La 5d, In 5s, In 5p, Sn 5s and Sn 5p. A shell may have gaps between its marks, so its centre is a mean and needn't be a level. Weight in a distant band can pull a mark far out, and the centre too.", "Densities of states are of both spins, and are converged to about 5%, except beside narrow peaks and in dips. Those at the Fermi level are averaged over about 0.1 eV, so beside a steep edge they take in its tail.", "The rest of the states lies in shells that aren't named, such as most elements' outer s, or in no orbital, as between the atoms. Most metals' empty p shells aren't projected on, so their neighbours' counts and shares take in part of that weight.", "The d shell of La is wide enough to take in part of the neighbours' states, so its weight in the filled states and at the Fermi level can be too high.", "The f shell of La is empty in the free atom, so its count is mixed in from other states, and its weight in the filled states and at the Fermi level depends much on the projection.", "These states are calculated without spin–orbit coupling, which would split In 5p and Sn 5p."], "caution": "The crystal's structure or ground state is in some doubt; see the notes after the results.", "values": {"filled_shells": {"La 5d": {"electrons_per_atom": 2.3, "centre_eV": -1.14, "lower_mark_eV": -3.4, "upper_mark_eV": -0.2}, "La 4f": {"electrons_per_atom": 0.1, "centre_eV": -0.83, "lower_mark_eV": -2.3, "upper_mark_eV": -0.1}, "In 5s": {"electrons_per_atom": 1.2, "centre_eV": -5.19, "lower_mark_eV": -5.4, "upper_mark_eV": -4.5}, "In 5p": {"electrons_per_atom": 2.2, "centre_eV": -1.15, "lower_mark_eV": -2.1, "upper_mark_eV": -0.4}, "Sn 5s": {"electrons_per_atom": 1.3, "centre_eV": -7.1, "lower_mark_eV": -7.3, "upper_mark_eV": -6.7}, "Sn 5p": {"electrons_per_atom": 2.9, "centre_eV": -1.88, "lower_mark_eV": -2.5, "upper_mark_eV": -0.9}}, "states_at_the_fermi_level_per_eV_per_atom": 1.11, "mean_states_per_eV_per_atom_in_ranges_from_the_fermi_level": {"−1.5 to 0 eV": 1.12, "−0.3 to 0 eV": 1.12, "0 to 0.3 eV": 1.15, "0 to 1.5 eV": 1.38}, "shares_at_the_fermi_level_percent": {"La 5d": 80, "La 4f": 8, "In 5p": 3, "Sn 5p": 2, "the rest": 7}, "states_at_the_fermi_level_per_eV_per_atom_of_its_element": {"La 5d": 1.19, "La 4f": 0.12, "In 5s": 0.01, "In 5p": 0.27, "Sn 5s": 0.009, "Sn 5p": 0.16}}, "structure": {"cell": {"a": 5.068, "c": 10.126}, "sites": [["La", "1a", 0, 0, 0], ["La", "1b", 0, 0, 0.5], ["La", "4i", 0, 0.5, 0.2519], ["In", "1c", 0.5, 0.5, 0], ["Sn", "1d", 0.5, 0.5, 0.5]], "relaxed_in": "r²SCAN", "starting_structure": "a calculated one from the Alexandria database"}, "ground_state": {"method": "r²SCAN", "program": "our DFT code", "energy_above_hull_meV_per_atom": 0, "magnetic_order": "ferromagnetic", "kind_of_order_is_decided_in_this_method": false}, "notes_on_the_results": {"notes": ["Within 1.5 eV of the Fermi level the density of states, per eV and atom and averaged over about 0.1 eV, is highest (1.91) at +1.00 eV. Within 1.5 eV of the Fermi level it is lowest (0.80) at −0.55 eV.", "The remaining notes are on the crystal's structure and ground state.", "The magnetic order is undecided, since the lowest states are too close to rank with confidence. DFT often gives a metal weak moments that the real one lacks, so this one's may not be real."]}, "run_times": {"this_property": ["Our DFT code, r²SCAN single point with density of states (8 atoms, 196 k-points, 1,183-point k-mesh for the density of states, spin-polarised): 40 s on 16 vCPUs (AMD EPYC)."]}}